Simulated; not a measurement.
{"formula": "Ca2Mn9O13", "space_group": "P-1", "property": "magnetic ground state among collinear orders", "method": {"name": "r²SCAN+U (U = 1.7 eV on Mn)", "program": "dft", "known_error": "On oxides and halides with a U in our tests, it told rightly whether a magnet has a net moment or is an antiferromagnet in 158 of 184, missed measured ordered moments by 0.3 μB on average, and gave an order to 10 of 11 that really have none. Its competing phases and elements may have used any of our builds. Put on one zero, their energies agreed within 0.13 meV per atom in nine of ten, but about one magnetic run in fifty ended in another state."}, "notes": ["The moments are spins alone, and a site's is that within a sphere whose radius is about 0.4 of its atom's shortest bond.", "A label such as Mn1 counts that element's sites, in the structure's order.", "With a U, an order of the d orbitals can distort a crystal far more than it really does."], "caution": "Some of these results are doubtful; see the notes after them.", "values": {"magnetic_order": "antiferromagnetic", "kind_of_order_is_decided_in_this_method": false, "net_moment_μB_per_formula_unit": 0.0, "list_of_orders": [{"order": "the ground state's order (spins opposed in half of the Mn2–Mn2 pairs at 3.06 Å, half of the Mn1–Mn3 pairs at 3.08 Å, all of the Mn3–Mn4 pairs at 3.08 Å, all of the Mn4–Mn5 pairs at 3.51 Å, none of the Mn3–Mn4 pairs at 4.39 Å, none of the Mn2–Mn5 pairs at 4.42 Å and none of the Mn1–Mn3 pairs at 4.43 Å)", "energy_meV_per_magnetic_atom": -15.2}, {"order": "spins opposed in half of the Mn2–Mn2 pairs at 3.06 Å, half of the Mn1–Mn3 pairs at 3.08 Å, all of the Mn3–Mn4 pairs at 3.08 Å, none of the Mn4–Mn5 pairs at 3.51 Å, none of the Mn3–Mn4 pairs at 4.39 Å, none of the Mn2–Mn5 pairs at 4.42 Å and none of the Mn1–Mn3 pairs at 4.43 Å", "energy_meV_per_magnetic_atom": -15.1}, {"order": "spins opposed in none of the Mn2–Mn2 pairs at 3.06 Å, all of the Mn1–Mn3 pairs at 3.08 Å, none of the Mn3–Mn4 pairs at 3.08 Å, none of the Mn4–Mn5 pairs at 3.51 Å, none of the Mn3–Mn4 pairs at 4.39 Å, none of the Mn2–Mn5 pairs at 4.42 Å and all of the Mn1–Mn3 pairs at 4.43 Å", "energy_meV_per_magnetic_atom": -7.9}, {"order": "parallel spins", "energy_meV_per_magnetic_atom": 0}, {"order": "spins opposed in none of the Mn2–Mn2 pairs at 3.06 Å, none of the Mn1–Mn3 pairs at 3.08 Å, all of the Mn3–Mn4 pairs at 3.08 Å, all of the Mn4–Mn5 pairs at 3.51 Å, all of the Mn3–Mn4 pairs at 4.39 Å, all of the Mn2–Mn5 pairs at 4.42 Å and all of the Mn1–Mn3 pairs at 4.43 Å", "energy_meV_per_magnetic_atom": 51}]}, "structure": {"cell": {"a": 3.124, "b": 5.254, "c": 16.964, "alpha": 98.11, "beta": 91.27, "gamma": 102.93}, "sites": [["Ca", "2i", 0.2137, 0.5509, 0.2711], ["Mn", "1a", 0, 0, 0], ["Mn", "2i", 0.1611, 0.2995, 0.5402], ["Mn", "2i", 0.2858, 0.5084, 0.9196], ["Mn", "2i", 0.452, 0.011, 0.1695], ["Mn", "2i", 0.4905, 0.8875, 0.6229], ["O", "1f", 0.5, 0, 0.5], ["O", "2i", 0.0468, 0.2457, 0.1131], ["O", "2i", 0.1415, 0.1785, 0.6418], ["O", "2i", 0.1761, 0.2733, 0.8232], ["O", "2i", 0.1822, 0.4064, 0.4315], ["O", "2i", 0.3925, 0.7236, 0.0291], ["O", "2i", 0.4168, 0.764, 0.7254]], "relaxed_in": "r²SCAN+U (U = 1.7 eV on Mn)", "starting_structure": "a calculated one from the Materials Project"}, "ground_state": {"method": "r²SCAN+U", "program": "dft", "energy_above_hull_meV_per_atom": 40}, "notes_on_the_results": {"notes": ["By their coarse meshes of k-points, the list's energies can be several meV off.", "The crystal's relaxation began in space group C2/m with 24 atoms in the primitive cell, and didn't keep that symmetry.", "Spins are parallel out to 3.07 Å, and opposed in all of the Mn3–Mn4 pairs at 3.09 Å and in none of the Mn2–Mn5 pairs at 3.11 Å. The pairs that O bridges at over 140° are Mn–O–Mn at 4.18 to 4.65 Å (167 to 180°), all parallel.", "This is the lowest state found from 74 collinear starts. The list's distances and energies, per Mn, are from rougher runs with fewer k-points, on the structure to which parallel spins first relaxed. With the two compared states relaxed and with the full k-points, this state lies 26 meV per Mn below parallel spins. The list leaves out further states, from −7.0 up.", "Parallel spins gain 14.4 meV per Mn by a distortion that changes the crystal's symmetry, to which an opposed order led, and the comparison allows for that.", "The electrons with a U may settle in several states, and this is the lowest that a search found in this cell. The orbitals with a U have less symmetry than the starting structure, and the atoms were free to follow.", "The crystal comes out as a metal with its U, which suits insulators: a U favours moments, and an order of charges or orbitals that would open a gap can be missed."]}}